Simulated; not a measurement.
{"property": "migration barrier of a dopant or an impurity", "host": "BN", "host_structure": "hexagonal", "guest": "W", "defect": "interstitial W", "charge": 2, "unpaired_electrons": 2, "choice_of_charge": "A rough first look in r²SCAN tried the charges +6, +5, +4, +3 and +2, and set aside +6, +5 and +4, for which it had no lowest form that held its carriers. This one was taken as the lowest of the rest over part of the gap. It needn't be the stable one at a given Fermi level.", "definition": "The highest point of the lowest path that was found on which the guest can travel without end in at least one direction, counted from the defect's lowest form (a form is a relaxed local minimum), at a fixed charge and spin. As for diffusion in equilibrium, the path needn't pass through that form, though a guest that starts there has to get out of it first. The guest may take a host atom's site while that atom stays beside it (within 3.3 Å for the lowest form, unless the path has a lower one, and about 4.7 Å on the way, or 0.3 Å more in the larger cell). It leaves out the energy to form the defect, and any trapping at others.", "method": "Plane-wave PAW DFT in our DFT code, on the host's measured lattice (Wyckoff, Crystal Structures, volume 1, 1963), with the supercell fixed and all atoms free, but for one far atom in each layer, whose two coordinates along the layer were fixed to keep the layers in register. Forms were relaxed from many starts and joined by climbing-image elastic bands, in r²SCAN at 420 eV, in 128 sites with one mean-value k-point. The search then went on from its low forms and hops in 432 sites with the Γ point. In all it took 111 relaxations and 74 bands in r²SCAN. r²SCAN's barrier is from single points on the deciding structures, at 520 eV with one mean-value k-point. HSE06's adds to each of those the change from r²SCAN to HSE06 in the 128-site cell, where both relaxed the forms and the bands. HSE06 had no search of its own. The number of unpaired electrons was held, and a path on which it changes could be lower. A charged cell has a uniform background, and no correction, which would nearly cancel in a barrier. There is no zero-point, thermal, spin–orbit or added dispersion term.", "known_errors": "Against measured barriers of interstitials, r²SCAN missed 13 in covalent semiconductors, mostly silicon, by 0.11 eV on average (at worst 0.75 too low); 5 of H, Li and He in TiO₂, SnO₂ and In₂O₃ by 0.42 eV on average (at worst 1.15 too low); and 10 loosely measured ones, most in nitrides, by 0.43 eV on average (at worst 1.15 too low). HSE06 did about as well. None was of a halogen or in HfO₂, ZrO₂ or Al₂O₃, and a measured barrier can include trapping or be along a harder direction. The search can miss a lower form or path. A second one, with other random starts and twice the effort, moved 3 of 97 barriers by over 0.1 eV. VASP, on the same structures, came within 0.02 eV of 18 r²SCAN barriers of closed-shell defects in hosts with a gap, on average, and 0.11 at worst.", "migration_barrier_eV": {"r2SCAN": 1.83, "HSE06": 1.94}, "r2SCAN_barrier_is_for_travel": "within the (0 0 1) plane", "directions": {"about": "These are r²SCAN's as relaxed, and those by extent count from form A. Directions and planes are in the conventional cell, and stand for their equivalents, which together may span more dimensions than one path does. All but the lowest had a lighter search, and so are upper bounds.", "r2SCAN_barriers_by_extent_of_travel_eV": {"within the (0 0 1) plane": 1.83}}, "path": {"about": "Structures and energies here are r²SCAN's as relaxed, before the final single points, and energies count from form A. A letter stands for all of a form's copies by symmetry, and a hop may be taken either way. Up to five of the lowest forms are listed, with those on the path. Other atoms than those named may lie well off their sites.", "forms": {"A": {"r2SCAN_energy_eV": 0.0, "is": "W between the sites. Nearest to the guest are 6 N at 2.27 to 2.28 Å and at least 6 B at 2.34 to 2.42 Å."}, "B": {"r2SCAN_energy_eV": 1.4, "is": "W between the sites. Nearest to the guest are 2 B at 2.17 Å, 2 N at 2.22 Å and 4 N at 2.44 to 2.45 Å."}, "C": {"r2SCAN_energy_eV": 1.98, "is": "W between the sites. Nearest to the guest are 4 N at 2.11 to 2.22 Å and 4 B at 2.33 to 2.63 Å."}, "D": {"r2SCAN_energy_eV": 4.81, "is": "W on a site of B, with a displaced B atom 2.0 Å from it. Nearest to the guest are 3 N at 1.84 Å and 1 B at 2.00 Å."}, "E": {"r2SCAN_energy_eV": 5.07, "is": "W between the sites, with a displaced B atom 2.1 Å from it. Nearest to the guest are 3 N at 1.89 to 2.07 Å, 1 B at 2.09 Å and 1 N at 2.29 Å."}}, "hops": [{"hop": 1, "between": ["B", "B"], "largest_moves": "W by 1.2 Å", "r2SCAN_energies_along_it_eV": [1.4, 1.58, 1.83, 1.53, 1.46], "is_the_highest": true, "its_moments_or_occupations_change_on_the_way": true}], "a_sequence_of_hops_that_repeats": [1], "at_the_highest_saddle": "Nearest to the guest are 1 B at 2.12 Å, 4 N at 2.16 to 2.26 Å and 2 B at 2.58 Å.", "r2SCAN_top_of_the_lowest_path_found_that_passes_through_A_as_relaxed_eV": 1.85, "in_HSE06": "Its value is from another path than this one, which comes close in r²SCAN."}, "r2SCAN_as_relaxed_by_sites_in_the_supercell_eV": {"128": 1.84, "432": 1.83, "128, for the larger cell's form and saddle": 1.82}, "structures": {"about": "The cells are the host's measured ones. The atoms are those within 4.5 Å of the guest, in Å from it, as r²SCAN relaxed them. The saddle needn't lie beside the lowest form.", "space_group": "P6_3/mmc (194)", "conventional_cell_ang": [[2.504, 0.0, 0.0], [-1.252, 2.169, 0.0], [0.0, 0.0, 6.661]], "supercell_ang": [[15.024, 0.0, 0.0], [-7.512, 13.011, 0.0], [0.0, 0.0, 19.983]], "lowest_form": ["W 0.00 0.00 0.00", "N 0.00 1.43 1.76", "N 0.00 -1.44 -1.76", "N 1.25 0.71 -1.77", "N -1.25 0.71 -1.77", "N -1.25 -0.71 1.77", "N 1.24 -0.71 1.77", "B 0.00 1.50 -1.80", "B 0.00 -1.50 1.80", "B 1.30 0.75 1.90", "B -1.30 -0.75 -1.90", "B 1.30 -0.75 -1.90", "B -1.30 0.75 1.90", "B 2.53 -1.46 1.72", "B 0.00 2.93 1.71", "B -2.53 1.46 -1.72", "B 0.00 -2.93 -1.71", "B 2.53 1.46 -1.72", "B -2.54 -1.46 1.72", "N 0.00 2.92 -1.78", "N 0.00 -2.92 1.78", "N 2.52 1.46 1.83", "N -2.52 -1.46 -1.83", "N 2.52 -1.46 -1.83", "N -2.52 1.46 1.83", "N 2.50 -2.89 1.69", "N -2.50 2.89 -1.69", "N 2.50 2.89 -1.69", "N -2.50 -2.89 1.69", "N 1.25 3.62 1.70", "N -1.25 -3.62 -1.70", "N -1.25 3.62 1.70", "N 1.25 -3.62 -1.70", "N 3.76 -0.72 1.71", "N -3.76 0.72 -1.71", "N 3.76 0.72 -1.71", "N -3.76 -0.72 1.71", "B -1.26 3.63 -1.73", "B 1.26 -3.63 1.73", "B 1.26 3.63 -1.73", "B -1.26 -3.63 1.73", "B 2.51 2.91 1.75", "B -2.51 -2.91 -1.75", "B 3.77 0.73 1.76", "B 2.51 -2.91 -1.75", "B -2.52 2.91 1.75", "B -3.78 -0.73 -1.76", "B 3.78 -0.73 -1.76", "B -3.78 0.73 1.76"], "highest_saddle": ["W 0.00 0.00 0.00", "B 0.21 -0.12 2.11", "N 0.22 -0.13 -2.14", "N -1.05 -0.81 1.76", "N 0.18 1.32 1.75", "N 1.40 -0.81 1.57", "B -1.07 -0.88 -2.17", "B 0.22 1.37 -2.17", "B 1.51 -0.87 -2.11", "B -2.36 -0.09 1.71", "B -1.10 2.09 1.70", "B -1.07 -2.30 1.62", "B 1.46 2.08 1.62", "N -2.29 -0.12 -2.06", "N -1.04 2.05 -2.06", "B 1.43 -2.30 1.52", "B 2.71 -0.09 1.52", "N -2.34 1.35 1.71", "N -1.04 -2.30 -2.10", "N 1.47 2.06 -2.10", "B -2.31 1.33 -2.05", "N 0.18 -3.00 1.55", "N 2.69 1.35 1.55", "N 1.47 -2.30 -2.08", "N 2.73 -0.12 -2.08", "B 0.22 -3.03 -2.07", "B 2.74 1.33 -2.07", "N -3.57 -0.82 1.57", "N -1.07 3.51 1.57", "N -2.32 -2.99 1.53", "N 1.44 3.51 1.53", "B -3.56 -0.85 -1.98", "B -1.04 3.51 -1.98", "N 2.68 -2.99 1.44", "N 3.93 -0.82 1.44", "B -2.30 -3.03 -2.01", "B 1.47 3.51 -2.01", "B -3.59 2.08 1.58"]}, "warnings_in_any_run_including_those_set_aside": {"cutoff_below_recommended": "The cutoff of 420 eV is below the recommended 500 eV.", "changed_orbitals": "An atom's p, d or f electrons moved to other orbitals or atoms between two SCF runs.", "changed_spin": "The magnetic moment of an atom or the cell changed by 0.4 Bohr magnetons between two SCF runs.", "neb_electronic_states": "The barrier may be based on energies from two different electronic states.", "neb_end_point": "The first end point has a residual force of 0.0768 eV/Å, so the barrier from this end point is underestimated.", "lost_moment": "An atom or the cell lost its initial magnetic moment.", "barrier_in_doubt": "The path is highest at an end point, so it has no barrier, to the accuracy of force_tolerance."}, "run_times": ["a first look at one charge, with several r²SCAN relaxations side by side, in our DFT code (129 atoms): 376 s on 16 vCPUs (AMD EPYC).", "a stretch of the search, which is many r²SCAN relaxations and elastic bands, in our DFT code, 4 runs (129 atoms): 3,348 to 6,728 s each on 16 vCPUs (AMD EPYC).", "r²SCAN single point, in our DFT code, 4 runs (129 atoms): 13 to 19 s each on 16 vCPUs (AMD EPYC).", "a stretch of the search, which is many r²SCAN relaxations and elastic bands, in our DFT code (433 atoms): 6,601 s on 32 vCPUs (AMD EPYC).", "r²SCAN single point, at the higher cutoff and on the finer mesh, in our DFT code, 4 runs (433 atoms): 195 to 260 s each on 16 vCPUs (AMD EPYC).", "relaxations in r²SCAN and then in HSE06, in our DFT code (129 atoms): 290 s on 16 vCPUs (AMD EPYC).", "elastic bands in r²SCAN and then in HSE06, with their ends' relaxations, in our DFT code, 3 runs (129 atoms): 981 to 1,901 s each on 16 vCPUs (AMD EPYC).", "HSE06 single point, in our DFT code (129 atoms): 124 s on 16 vCPUs (AMD EPYC)."]}